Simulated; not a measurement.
{"formula": "MgSn2O3", "space_group": "Pnma", "property": "point defect", "of": {"defect": "Co on Mg's site"}, "method": {"name": "HSE06 supercell at one k-point, with the atoms held where r²SCAN left them after a search in PBEsol, and corrected for its size", "program": "VASP 6.6.1, with our DFT code for the band gap and the permittivities, and pydefect 0.10.1 for the correction", "known_error": "Twelve levels of V to Ni in five semiconductors, none an oxide or halide, lay 0.2 eV too near the valence band on average and up to 0.75."}, "notes": ["Charges from +3 to −3 were calculated, in a supercell of 96 atoms whose images lie 9.6 Å apart. There, at one mean-value k-point, away from Γ, VASP relaxed 39 defect structures with PBEsol, and then, with r²SCAN, the best at each charge that the defect held. A relaxation stops, often at its first step in the second functional, once it is predicted to gain under 4 meV more in the first or 8 meV in the second, and that gain is counted. One that runs out of steps may have up to 50 meV left. The size correction (after Kumagai and Oba) uses a static permittivity of 12 to 20 by axis.", "Where Co has a partly filled d or f shell, its levels are less sure, since its structures and spins come from semilocal functionals, and a hybrid too can misplace such a shell.", "Only the nearest neighbours are listed, so longer bonds may be left out.", "The remaining notes are on the crystal's structure and ground state.", "The gap in r²SCAN is typically 20 to 30% too narrow, by our tests."], "structure": {"cell": {"a": 6.298, "b": 3.62, "c": 16.485}, "sites": [["Mg", "4c", 0.2205, 0.25, 0.1681], ["Sn", "4c", 0.2677, 0.25, 0.5037], ["Sn", "4c", 0.3571, 0.25, 0.8326], ["O", "4c", 0.0409, 0.25, 0.2675], ["O", "4c", 0.088, 0.25, 0.0513], ["O", "4c", 0.1771, 0.25, 0.6346]], "relaxed_in": "r²SCAN", "starting_structure": "a calculated one from the Open Quantum Materials Database"}, "values": {"host_band_gap_eV": 1.62, "stable_charges": [0], "transition_levels": []}, "ground_state": {"method": "r²SCAN", "program": "our DFT code", "energy_above_hull_meV_per_atom": 101, "magnetic_order": "none"}, "notes_on_the_results": {"notes": ["VASP then ran HSE06 on five of the defect's structures and on the perfect cell, with the atoms held. Those are the states that were stable in r²SCAN or might become so, with any other spin that lay lowest in PBEsol but that neither of the two could hold, and the hybrid hasn't tested any other charge. The valence-band top is the perfect cell's highest level, moved by r²SCAN's step from its k-point to the true top, and the gap of 1.6 eV is HSE06's by our DFT code. These values leave out spin–orbit coupling, which hardly changes the ground state's gap.", "The defect is neutral at every Fermi level, with no level found in the gap. No positive state was found to be stable in the gap. No negative state was found to be stable in the gap (though the crossing (0/−1) lies only 0.25 eV inside the conduction band).", "Counting from the valence-band top, the study from r²SCAN's energies, in the same gap, has (0/−1) at 1.49 eV.", "At a charge of 0, with three unpaired electrons and 93% of the atoms' spin on one Co, it has 4 O at 1.96 to 2.01 Å, where Mg had 5 O at 1.99 to 2.28 Å (of which 1 O is now 2.62 Å away).", "In HSE06 some of the charge is in a band at a charge of +3 and +1, so those are left out."]}, "run_times": {"this_property": ["Our DFT code, r²SCAN single point (24 atoms, 30 k-points): 14 s on 4 vCPUs (AMD EPYC).", "Our DFT code, HSE06 single point with band energies (24 atoms, 64 k-points, bands at 1 k-point): 2.7 min on 32 vCPUs (AMD EPYC).", "Our DFT code, r²SCAN single point with band energies (24 atoms, 64 k-points, bands at 4 k-points): 30 s on 4 vCPUs (AMD EPYC).", "Our DFT code, r²SCAN DFPT Γ-point phonons, permittivity and Born charges with their ground state (24 atoms, 48 k-points, 231-point k-mesh for the density and further k-points of its own for the field's response): 4.8 min on 16 vCPUs (AMD EPYC).", "pydefect, finite-size charge corrections, 44 runs: 2 to 4 s each on 4 vCPUs, summing to 1.9 min.", "Its runs, timed or not, include those on the perfect crystal, and the semilocal search for the defect's structures."]}}